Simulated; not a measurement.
{"material": "amorphous Si₆₉P₁₆B₁₅ oxide", "nominal_atomic_percent": {"B": 4.99, "O": 66.72, "P": 5.32, "Si": 22.96}, "how_its_cells_were_made": "The learned potential PET-MAD-S 1.6 cooled 6 melts of about 98 atoms (starting temperature 4000 to 4500 K) at 110 to 120 K/ps, with its pressure corrected to DFT's, to 45% of their starting temperature, and then to 300 K in a few ps. VASP, in r²SCAN+rVV10 without spin, then relaxed each glass's atoms and volume at 0 K. Springs kept the hot anions from pairing. So fast a quench leaves more disorder than a real glass has, and the composition may really crystallise or unmix.", "cell": "Number 6 of 6. One cell's values scatter about the glass's.", "atoms_in_the_cell": {"B": 5, "O": 66, "P": 5, "Si": 23}, "structure": {"method": "A learned potential's quench, last relaxed in r²SCAN+rVV10 by our DFT code.", "cubic_cell_side_angstrom": 10.981, "positions_angstrom": {"B": [[1.54, 5.11, 3.31], [6.9, 8.97, 2.12], [3.4, 0.51, 6.03], [9.01, 8.27, 2.43], [0.71, 6.73, 4.83]], "O": [[10.1, 7.51, 2.06], [6.76, 2.62, 6.16], [6.04, 8.41, 8.79], [7.67, 10.1, 7.51], [9.15, 0.81, 6.23], [8.75, 8.6, 3.73], [7.73, 3.58, 3.06], [0.11, 2.12, 5.52], [3.7, 8.16, 2.92], [4.53, 3.52, 7.3], [7.09, 6.06, 9.6], [0.79, 4.21, 4.07], [1.35, 6.41, 3.65], [6.5, 10.21, 2.42], [4.63, 1.07, 6.24], [9.14, 6.43, 0.04], [8.16, 5.1, 7.04], [7.67, 4.47, 0.5], [4.04, 8.17, 7.23], [2.45, 4.67, 2.4], [3.08, 0.11, 4.73], [0.32, 0.96, 1.12], [8.89, 0.44, 2.26], [1.38, 6.8, 6.0], [2.46, 7.76, 10.64], [6.69, 1.69, 1.51], [4.72, 1.3, 10.96], [6.6, 5.68, 4.98], [8.53, 8.93, 9.64], [0.57, 5.95, 0.69], [9.13, 4.52, 9.43], [3.07, 5.1, 10.85], [7.11, 1.22, 4.06], [4.39, 6.63, 9.23], [5.6, 3.49, 4.17], [2.56, 0.17, 1.77], [9.81, 9.33, 6.01], [1.97, 0.63, 9.99], [2.44, 5.09, 7.58], [4.92, 5.87, 3.0], [10.34, 6.95, 4.85], [1.89, 1.94, 3.51], [10.78, 5.17, 7.37], [3.95, 5.21, 5.34], [8.83, 3.0, 5.02], [4.65, 6.97, 0.84], [9.61, 5.08, 2.09], [2.23, 2.66, 0.64], [9.38, 0.2, 10.68], [8.03, 7.52, 6.08], [6.21, 7.84, 2.45], [2.44, 3.12, 5.82], [9.61, 2.91, 7.43], [0.06, 8.97, 10.37], [5.88, 1.74, 8.53], [1.92, 9.41, 8.63], [8.12, 8.71, 1.51], [0.91, 7.05, 8.66], [4.59, 3.53, 1.32], [5.88, 6.45, 7.31], [4.46, 1.36, 2.77], [6.59, 10.66, 9.94], [9.37, 2.65, 1.03], [4.19, 10.73, 8.97], [10.17, 10.48, 8.33], [2.5, 0.4, 7.1]], "P": [[9.64, 2.24, 6.03], [5.0, 7.49, 8.07], [8.15, 5.39, 10.33], [4.74, 7.3, 2.37], [10.22, 6.21, 1.2]], "Si": [[1.84, 1.08, 0.58], [5.35, 0.67, 9.62], [5.47, 2.22, 7.02], [5.1, 2.0, 1.41], [2.62, 10.84, 8.66], [3.04, 4.0, 1.06], [9.82, 9.89, 9.82], [9.73, 1.07, 1.02], [9.2, 10.38, 7.05], [7.31, 0.63, 2.58], [1.16, 6.07, 7.42], [8.56, 3.84, 1.76], [7.11, 2.8, 4.5], [1.34, 2.85, 4.7], [1.34, 8.28, 9.6], [7.17, 6.19, 6.38], [7.18, 9.51, 8.96], [5.24, 5.04, 4.37], [3.35, 4.27, 6.52], [9.41, 4.5, 7.82], [3.59, 6.61, 10.64], [3.02, 0.78, 3.23], [9.25, 8.07, 5.17]]}}, "density": {"method": "The volume that VASP's r²SCAN+rVV10 gave after the learned potential's quench.", "known_error": "It was 4% from the measured density (root mean square) in 45 oxide glasses and dense films.", "g_per_cm3": 2.4}, "thermal_conductivity": {"method": "Calculated by the harmonic theory of Allen and Feldman, in r²SCAN+rVV10 without spin, by our plane-wave PAW DFT code. That relaxed the cell's atoms again at its volume, to 0.003 eV/Å, and found its force constants by perturbation theory, at 500 eV and Γ. They were interpolated to 4×4×4 wavevectors, with the long-ranged forces of the Born charges. A mode's diffusivity sums its couplings to the others by the heat flux, and we gave that sum's delta function a Gaussian's standard deviation of 1.6 meV, which is four spacings of the lower half of the modes. The modes have Bose–Einstein statistics, and the structure is frozen at every temperature. Anharmonicity, the long free paths of sound waves, any electrons' heat and a film's interfaces are left out.", "known_error": "It usually reads low, and it failed its check on films. For about 55 bulk oxide glasses at room temperature, it gave a median 0.8 of the measured value, and 0.65 to 1.1 for eight in ten. About a quarter of those were measured as diffusivities, which we multiplied by our own heat capacities. For 19 oxide and nitride films the median was 0.8 too, but that range was 0.5 to 1.6, and it predicted the changes between one laboratory's films no better than assuming none. In–Zn and In–Ga–Zn oxides read 0.45 to 0.75, and no oxide of Hf or Zr could be checked. Other temperatures are nearly unchecked, and the cold values can be much lower still, as Si₃N₄'s was at 100 K.", "at_300_k_w_per_m_k": 0.918, "along_x_y_and_z_at_300_k_w_per_m_k": [0.894, 0.879, 0.981], "by_temperature_w_per_m_k": {"100 K": 0.445, "150 K": 0.623, "200 K": 0.751, "250 K": 0.845, "300 K": 0.918, "400 K": 1.02, "500 K": 1.08, "600 K": 1.13}}, "dielectric_response": {"method": "Perturbation theory in r²SCAN+rVV10 by our DFT code, on a shifted 2×2×2 mesh, with the ions' part from the harmonic modes at Γ. One soft mode can dominate that part in a cell.", "known_error": "These weren't themselves checked against measurements. In 356 oxide cells both constants were a median 2% above those of a method in VASP, whose static constant erred by about 25% against measured oxides. That one was 1.6 to 1.8 times too high for five of nine films with much La or Zr, and only 0.4 to 0.6 of the four highest measured constants, those of Nb₂O₅, SrTa₂O₆, LaLuO₃ and a bismuth borate.", "electronic_dielectric_constant": 2.28, "static_dielectric_constant": 4.26, "mean_born_charges_e": {"B": 2.28, "O": -1.6, "P": 3.52, "Si": 3.33}}, "run_times": ["r²SCAN+rVV10 relaxation, perturbation theory with a field and Allen–Feldman sums in our DFT code (99 atoms): 379 s on 16 vCPUs (AMD EPYC)."]}